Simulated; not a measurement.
{"formula": "HfAu9", "space_group": "C2/m", "property": "Bader charges", "method": {"name": "r²SCAN, with Bader's analysis of the density", "program": "our DFT code", "known_error": "In our tests on over 100 crystals, our DFT code's and VASP's mean charges of an element differed by 0.01 e in the median, and by about 0.3 e at most, in perchlorates, where our DFT code's match a calculation with all the electrons."}, "notes": ["Sites are numbered by element in the order of the structure's list, and are given only where an element's atoms differ by 0.05 e or more.", "A Bader charge is not an oxidation state: in a salt it's usually smaller, and in an alloy it also counts how the atoms share the space.", "Our own script averages the atoms' charges, and gives any maximum of the density on a bond between two like atoms of a non-metal or metalloid to those atoms.", "Electrons between the atoms, as in an electride, count as an atom's unless the density has a maximum there.", "The values leave out spin–orbit coupling."], "structure": {"cell": {"a": 9.262, "b": 4.101, "c": 9.349, "beta": 91.54}, "sites": [["Hf", "2a", 0, 0, 0], ["Au", "2d", 0, 0.5, 0.5], ["Au", "4i", 0.0993, 0, 0.2978], ["Au", "4i", 0.2025, 0, 0.5991], ["Au", "4i", 0.2985, 0, 0.9032], ["Au", "4i", 0.4066, 0, 0.1987]], "relaxed_in": "r²SCAN", "starting_structure": "a calculated one from the Materials Project"}, "values": {"mean_charges_e": {"Hf": 1.96, "Au": -0.22}, "charges_of_unlike_sites_e": {"Au1": -0.02, "Au2": -0.17, "Au3": -0.04, "Au4": -0.45, "Au5": -0.32}, "mean_basin_volumes_Å3": {"Hf": 12.5, "Au": 18.3}}, "ground_state": {"method": "r²SCAN", "program": "our DFT code", "energy_above_hull_meV_per_atom": 19, "magnetic_order": "none"}, "run_times": {"this_property": ["Our DFT code, r²SCAN single point with Bader charges (10 atoms, 576 k-points): 19 s on 16 vCPUs (AMD EPYC)."]}}